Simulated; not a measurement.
{"subject": "A step of wet etching: the Si–Ge bond of SiH₂(GeH₃)–GeH₃, attacked in water by HO₂⁻, as an oxidant, with 4 further water molecules", "context": "The cluster is a free molecule that stands for one site of SiGe, with no lattice to hold it. The etchant is met in the SC-1 clean. Clusters and etchants are crossed systematically, so this needn't be a workable etch, and one step's rate isn't a film's etch rate.", "cluster_smiles": "[GeH3][SiH2:1][GeH3:2]", "etchant_smiles": "[O-:3][OH:4]", "numbered_atoms": "1 is the centre, 2 leaves it, and 3 or an atom like it attacks, and parts from 4. Protons on N, O, S and halogens are free to move, so the names are of the starting forms.", "total_charge": -1, "method": {"search": "A learned potential (OrbMol-v2), with a correction for the solvent that we fitted to DFT, searched at random for the complexes, intermediates and saddles, with protons passing directly or by way of the other molecules. It kept only paths on which the named etchant breaks the named bond, though a water may bind the centre too, and which leave the cluster's other bonds whole. So an attack by another of the molecules, on another bond or on a capping group may be faster. Most of that search ran on a quicker network that we taught to copy the potential, which then refined the lowest. All structures are closed shells, so no path by way of radicals, or of the solid's own electrons and holes, was searched.", "structures_and_vibrations": "B3LYP-D4 in PySCF, in a C-PCM continuum of water with SMD's radii (but at least 2 Å for metals), then converged the lowest candidates, followed each saddle downhill to both its ends by relaxations in short steps, and gave the vibrations, by differences of its forces. Its basis is def2-SVP on H to F, and def2-TZVP on heavier atoms without the main groups' f functions, with diffuse functions on N, chalcogens and halogens. Every structure, vibration and energy here is from DFT or beyond. ", "energies": "Final energies are single points by PySCF, in the def2-TZVPD basis with density fitting, in SMD's continuum of water at 25 °C, with SMD18's radii for Br and I and at least 2 Å for each metal. Elements past Kr have def2's scalar-relativistic core potentials, and there is no other relativity, no spin–orbit coupling and no counterpoise correction. The second continuum is C-PCM, with 1.2 times the van der Waals radii (1.32 Å for H, and at least 2.4 Å for metals) and no surface tensions. The values in a vacuum are on the same structures. There most ions with two or more negative charges don't bind their last electrons, which only the basis holds in. CCSD(T) is a composite estimate of its basis limit in a vacuum, with ωB97M-V's solvation energy added: Hartree–Fock in quadruple zeta, MP2's correlation extrapolated from triple and quadruple zeta (both by PySCF), and Psi4's DLPNO-CCSD(T) less its local MP2 in triple zeta, with its normal cut-offs, but for a tight one on pairs and looser ones on triples. The bases are jun-cc-pV(n+d)Z for H, B to F and Al to Cl, cc-pwCVnZ for the d block, and aug-cc-pwCVnZ less its highest diffuse shell for the heavier p block, with core potentials from Cu on. The d block's outer cores and the heavier p block's d shells are correlated, and other cores are frozen. On 14 small reactions of ours, the local approximation was 0.014 eV (0.6% of their mean size) from canonical CCSD(T) on average, and at most 0.04 eV (3%), and bound every complex a little too weakly.", "charges_and_bond_orders": "Charges, Wiberg's bond orders (both in intrinsic atomic orbitals) and frontier levels are ωB97M-V's in SMD. Atoms are numbered by their lines in that point's own structure, and angles are in degrees.", "free_energies": "A free energy adds to each method's energy the zero-point and thermal terms of a rigid rotor and harmonic oscillator, with Grimme's free-rotor entropy for soft modes, at 1 mol/L. Each state is the lowest arrangement that was found for it, with no symmetry number or entropy of conformers, so values are for one bond. Changes of conformer and of hydrogen bonds, the moves of protons away from an intermediate's centre or within the reactants' and products' complexes, and a metal's uptake of water are all taken to be fast.", "barriers_and_rates": "The barrier is the largest rise in free energy along the path, from the separate reactants, their complex, or any intermediate that is reached before that rise's top. B3LYP-D4, with estimated thermal terms, judges which minima off the path are so reached. But where such a minimum seemed deep enough to raise the barrier, and its way in lay within about 30 kJ/mol of that top, ωB97M-V at 25 °C settles it for all methods. Every method's barrier is along the path that is lowest by ωB97M-V, which needn't be its own lowest. Rates are Eyring's, with no tunnelling or recrossing. The continuum is that of pure water at 25 °C at every temperature, which is a rough stand-in for a hot or concentrated bath, and its own entropy is counted in the energy. Bringing molecules together costs a gas's entropy here, so a barrier from the separate reactants probably grows too fast with temperature, by roughly 15 kJ/mol in 100 K, and these rates give no reliable activation energy."}, "known_errors": "These calculations missed their check against measurements, in every method. On 31 measured rates of molecules in water, ωB97M-V's barriers are 13 kJ/mol (17%) off on average, which is over a hundredfold in rate. It orders 49 of 53 clearly different pairs of molecules' rates rightly, but its differences are about as far off as the measured ones are large. Against 19 etch rates of Si, Ge and their compounds, each taken as one site's barrier, it's 27 kJ/mol (30%) off, and orders only 16 of 21 clear pairs rightly, so it doesn't predict selectivities. Its 22 activation energies are 30 kJ/mol (51%) too low on average. No molecule tested an oxidation, fluoride's attack on Si, or any bond of Si or Ge but Si–O, and nothing tested HfO₂, ZrO₂, a low-k film or any III–V compound but AlN. For bonds of Ge, ωB97M-V rightly makes SiGe slower than Si in TMAH, but with a barrier 40 kJ/mol (46%) too high. That of Ge in H₂O₂ is 57 (83%) too high, which wrongly makes it slower than Si there, though it really etches far faster. In our oxidations by peroxides, ωB97M-V is on average 14 kJ/mol (about 12% of the barrier) above CCSD(T) at 100 highest saddles whose O–O is over 1.7 Å, by up to 49, but on average level with it at 292 shorter ones. So a barrier with a long O–O is probably too high, and its choice between two mechanisms with unlike O–O lengths is unreliable. The products' complex is the lowest oxidised form that was found, which may lie further steps beyond the last saddle. In our own tests, three new searches in place of the one, with an earlier and less thorough way of following them up, moved 102 barriers by 4 kJ/mol (6%) on average, 13 of them by over 10, and by at most 26. Converging and vibrating the structures again in a triple-zeta basis on every atom moved 21 smaller cases' barriers by 1.2 kJ/mol (1.4%) on average, and by at most 4. The forces leave out the grid's response. Adding it, on a finer grid, moved 34 structures' free energies by 0.3 kJ/mol on average (0.4% of a typical barrier), and by at most 3.", "separate_reactants": {"about": "The zero of every level is the cluster alone at 1 mol/L, and the etchant together with its waters at 1 mol/L, each in the continuum. The etchant's waters are arranged as in a further search, for forms with fewer hydrogen bonds, whose softer vibrations lower the free energy. ", "cluster": {"centre": "Si2", "centre's_charge": 0.28, "centre's_neighbours": [{"atoms": "Si2–Ge3", "group": "GeH₃, which leaves", "length_ang": 2.39, "bond_order": 1.0, "charge": 0.23}, {"atoms": "Si2–Ge1", "group": "GeH₃", "length_ang": 2.391, "bond_order": 1.0, "charge": 0.23, "angle_from_the_leaving_atom": 111}, {"atoms": "Si2–H7", "group": "H", "length_ang": 1.488, "bond_order": 0.96, "charge": -0.12, "angle_from_the_leaving_atom": 110}, {"atoms": "Si2–H8", "group": "H", "length_ang": 1.488, "bond_order": 0.96, "charge": -0.12, "angle_from_the_leaving_atom": 109}], "highest_filled_eV": -9.557, "lowest_empty_eV": 1.316}, "etchant_with_its_waters": {"molecules": "HO₂⁻ + 4 H₂O", "highest_filled_eV": -9.033, "imaginary_modes_counted_as_real_per_cm": ["29i"]}}, "mechanism": "oxidation in several steps", "lowest_path_found": [{"point": "the reactants' complex", "molecules": "Ge₂SiH₈ + HO₂⁻ + 4 H₂O", "free_energy_at_25_C_kJ_per_mol": {"ωB97M-V": 38.7, "PBE0-D3(BJ)": 36.8, "r²SCAN-D4": 37.2, "LC-ωPBE-D3(BJ)": 40.4, "ωB97M-V in C-PCM": 42.9}, "energy_without_thermal_terms_by_ωB97M-V_kJ_per_mol": -26.5, "centre": "Si2", "centre's_charge": 0.27, "centre's_neighbours": [{"atoms": "Si2–Ge3", "group": "GeH₃, which leaves", "length_ang": 2.393, "bond_order": 1.0, "charge": 0.24}, {"atoms": "Si2–Ge1", "group": "GeH₃", "length_ang": 2.391, "bond_order": 1.0, "charge": 0.23, "angle_from_the_leaving_atom": 115}, {"atoms": "Si2–H13", "group": "H", "length_ang": 1.49, "bond_order": 0.96, "charge": -0.12, "angle_from_the_leaving_atom": 109}, {"atoms": "Si2–H14", "group": "H", "length_ang": 1.489, "bond_order": 0.96, "charge": -0.11, "angle_from_the_leaving_atom": 108}]}, {"point": "saddle 1", "what": "Between the two ends of its descents, Si2–O4 forms.", "unstable_mode_per_cm": "67i", "that_mode_mostly_changes": ["Si2–O4"], "free_energy_at_25_C_kJ_per_mol": {"ωB97M-V": 53.6, "PBE0-D3(BJ)": 55.4, "r²SCAN-D4": 51.5, "LC-ωPBE-D3(BJ)": 61.9, "ωB97M-V in C-PCM": 42.0}, "energy_without_thermal_terms_by_ωB97M-V_kJ_per_mol": -23.2, "centre": "Si2", "centre's_charge": 0.36, "centre's_neighbours": [{"atoms": "Si2–Ge3", "group": "GeH₃, which leaves", "length_ang": 2.386, "bond_order": 0.98, "charge": 0.22}, {"atoms": "Si2–Ge1", "group": "GeH₃", "length_ang": 2.391, "bond_order": 0.98, "charge": 0.22, "angle_from_the_leaving_atom": 117}, {"atoms": "Si2–O4", "group": "O(O)", "length_ang": 2.311, "bond_order": 0.16, "charge": -0.53, "hydrogen_bonds_accepted": 2, "angle_from_the_leaving_atom": 84}, {"atoms": "Si2–H13", "group": "H", "length_ang": 1.487, "bond_order": 0.93, "charge": -0.14, "angle_from_the_leaving_atom": 117}, {"atoms": "Si2–H14", "group": "H", "length_ang": 1.523, "bond_order": 0.86, "charge": -0.21, "angle_from_the_leaving_atom": 99}]}, {"point": "intermediate 1", "what": "an adduct", "molecules": "Ge₂SiH₉O₂⁻ + 4 H₂O", "free_energy_at_25_C_kJ_per_mol": {"ωB97M-V": 36.3, "PBE0-D3(BJ)": 36.3, "r²SCAN-D4": 30.2, "LC-ωPBE-D3(BJ)": 51.0, "ωB97M-V in C-PCM": 20.1}, "energy_without_thermal_terms_by_ωB97M-V_kJ_per_mol": -37.0, "centre": "Si2", "centre's_charge": 0.58, "centre's_neighbours": [{"atoms": "Si2–Ge3", "group": "GeH₃, which leaves", "length_ang": 2.409, "bond_order": 0.92, "charge": 0.15}, {"atoms": "Si2–Ge1", "group": "GeH₃", "length_ang": 2.559, "bond_order": 0.72, "charge": -0.01, "angle_from_the_leaving_atom": 91}, {"atoms": "Si2–O4", "group": "O(O)", "length_ang": 1.878, "bond_order": 0.38, "charge": -0.53, "hydrogen_bonds_accepted": 2, "angle_from_the_leaving_atom": 86}, {"atoms": "Si2–H13", "group": "H", "length_ang": 1.492, "bond_order": 0.9, "charge": -0.17, "angle_from_the_leaving_atom": 122}, {"atoms": "Si2–H14", "group": "H", "length_ang": 1.492, "bond_order": 0.9, "charge": -0.17, "angle_from_the_leaving_atom": 121}]}, {"point": "saddle 2", "what": "Between the two ends of its descents, Ge3–O4 forms, Si2–Ge3 breaks, O4–O5 breaks and H26 moves from O9 to O5.", "unstable_mode_per_cm": "345i", "that_mode_mostly_changes": ["O4–O5", "Ge3–O4"], "free_energy_at_25_C_kJ_per_mol": {"ωB97M-V": 69.1, "PBE0-D3(BJ)": 58.5, "r²SCAN-D4": 36.4, "LC-ωPBE-D3(BJ)": 96.1, "ωB97M-V in C-PCM": 54.5}, "energy_without_thermal_terms_by_ωB97M-V_kJ_per_mol": -0.7, "centre": "Si2", "centre's_charge": 0.67, "centre's_neighbours": [{"atoms": "Si2–Ge3", "group": "GeH₃, which leaves", "length_ang": 2.606, "bond_order": 0.55, "charge": 0.04}, {"atoms": "Si2–Ge1", "group": "GeH₃", "length_ang": 2.42, "bond_order": 0.91, "charge": 0.14, "angle_from_the_leaving_atom": 92}, {"atoms": "Si2–O4", "group": "O(O)", "length_ang": 1.743, "bond_order": 0.59, "charge": -0.58, "hydrogen_bonds_accepted": 0, "angle_from_the_leaving_atom": 70}, {"atoms": "Si2–H13", "group": "H", "length_ang": 1.504, "bond_order": 0.87, "charge": -0.19, "angle_from_the_leaving_atom": 90}, {"atoms": "Si2–H14", "group": "H", "length_ang": 1.515, "bond_order": 0.8, "charge": -0.23, "angle_from_the_leaving_atom": 164}], "other_changing_bonds": [{"atoms": "Ge3–O4", "length_ang": 2.586, "bond_order": 0.16}, {"atoms": "O4–O5", "length_ang": 1.591, "bond_order": 0.84}], "other_imaginary_modes_counted_as_real_per_cm": ["58i"]}, {"point": "the products' complex", "molecules": "GeSiH₅O⁻ + GeH₄O + 4 H₂O", "free_energy_at_25_C_kJ_per_mol": {"ωB97M-V": -398.0, "PBE0-D3(BJ)": -385.1, "r²SCAN-D4": -395.3, "LC-ωPBE-D3(BJ)": -390.1, "ωB97M-V in C-PCM": -405.3}, "energy_without_thermal_terms_by_ωB97M-V_kJ_per_mol": -474.3, "centre": "Si2", "centre's_charge": 0.91, "centre's_neighbours": [{"atoms": "Si2–Ge3", "group": "GeH₃(O), which leaves", "length_ang": 4.307, "bond_order": 0, "charge": 0.81}, {"atoms": "Si2–Ge1", "group": "GeH₃", "length_ang": 2.402, "bond_order": 0.93, "charge": 0.13}, {"atoms": "Si2–O4", "group": "O", "length_ang": 1.615, "bond_order": 0.9, "charge": -1.03, "hydrogen_bonds_accepted": 3}, {"atoms": "Si2–H13", "group": "H", "length_ang": 1.498, "bond_order": 0.88, "charge": -0.2}, {"atoms": "Si2–H14", "group": "H", "length_ang": 1.497, "bond_order": 0.89, "charge": -0.19}]}], "barrier": {"at_25_C_kJ_per_mol": {"ωB97M-V": 69.1, "PBE0-D3(BJ)": 58.5, "r²SCAN-D4": 51.5, "LC-ωPBE-D3(BJ)": 96.1, "ωB97M-V in C-PCM": 54.5}, "range_over_the_methods_kJ_per_mol": 44.6, "that_range_as_percent_of_ωB97M-V's_barrier": 65, "by_ωB97M-V_it_runs": "from the separate reactants to saddle 2", "its_parts_by_ωB97M-V_kJ_per_mol": {"energy_in_a_vacuum": -69.6, "the_continuum": 68.9, "zero_point_energy": 8.1, "thermal_enthalpy": -4.6, "minus_T_times_entropy": 66.2}, "the_same_rise_by_the_structures'_B3LYP-D4_kJ_per_mol": 71.9}, "rates": [{"celsius": 25, "barrier_by_ωB97M-V_kJ_per_mol": 69.1, "log10_of_the_rate_per_second_with_1_mol_per_L_of_etchant": {"ωB97M-V": 0.7, "PBE0-D3(BJ)": 2.6, "r²SCAN-D4": 3.8, "LC-ωPBE-D3(BJ)": -4.0, "ωB97M-V in C-PCM": 3.2}, "log10_of_the_dilute_rate_constant_from_the_separate_reactants_by_ωB97M-V_L_per_mol_s": 0.7}, {"celsius": 80, "barrier_by_ωB97M-V_kJ_per_mol": 80.7, "log10_of_the_rate_per_second_with_1_mol_per_L_of_etchant": {"ωB97M-V": 0.9, "PBE0-D3(BJ)": 2.5, "r²SCAN-D4": 3.5, "LC-ωPBE-D3(BJ)": -3.1, "ωB97M-V in C-PCM": 3.1}}], "net_reaction": {"about": "That bond's reaction with the neutral reagent, between separate molecules in the continuum with no explicit water, each at 1 mol/L but for water, which is pure. The path's own products may differ from these, as by taking up water. Against eight measured equilibria, ωB97M-V's net reactions are 28 kJ/mol (109%) too favourable for the four in which HF replaces a borate's OH, and 6 (47%) off on average for the rest.", "smiles": "OO + [GeH3][SiH2][GeH3] >> O + [GeH3][O][SiH2][GeH3]", "free_energy_at_25_C_kJ_per_mol": {"ωB97M-V": -418.2, "PBE0-D3(BJ)": -396.6, "r²SCAN-D4": -407.6, "LC-ωPBE-D3(BJ)": -411.7, "CCSD(T)": -424.5, "ωB97M-V in C-PCM": -415.4}, "energy_without_thermal_terms_by_ωB97M-V_kJ_per_mol": -431.8}, "other_saddles_or_held_points": {"about": "These are the structures' own B3LYP-D4 energies, with no thermal terms, above the reactants' complex. None is on the paths above.", "list": [{"between": ["intermediate 1", "an intermediate with the bond broken and a new group on the centre"], "is_a_saddle": false, "energy_kJ_per_mol": 30.5, "changing_bonds_ang": ["Si–Ge 3.91"]}, {"between": ["the products' complex", "an intermediate with the bond broken and a new group on the centre"], "is_a_saddle": true, "energy_kJ_per_mol": 54.8, "changing_bonds_ang": ["Ge–O 2.96", "O–O 1.47"]}]}, "starts_in_the_search": 8336, "series": ["Si–GeH₃, with H or GeH₃ on the centre, in which what changes is the number of GeH₃ groups on the centre", "Si(GeH₃)–GeH₃, with H or OH on the centre, in which what changes is the number of OH groups on the centre", "Si(GeH₃)–GeH₃, with H or F on the centre, in which what changes is the number of F groups on the centre", "MH₂ with two M′H₃ groups, one of which leaves, in which what changes is the elements M and M′", "SiH₂(GeH₃)–GeH₃ with each etchant"], "structures_ang": {"the separate cluster": ["Ge -1.961 -0.333 0.190", "Si 0.163 0.576 0.803", "Ge 1.845 -0.081 -0.761", "H -2.370 0.162 -1.212", "H -1.897 -1.874 0.157", "H -3.062 0.081 1.189", "H 0.534 0.108 2.167", "H 0.075 2.062 0.844", "H 1.973 -1.617 -0.805", "H 3.225 0.506 -0.394", "H 1.476 0.410 -2.177"], "the reactants' complex": ["Ge -1.285 1.112 1.758", "Si -2.611 -0.374 0.437", "Ge -1.686 -2.559 0.135", "O 1.886 -1.402 -1.415", "O 1.261 -0.370 -0.589", "O 1.610 -1.322 1.848", "O 1.249 3.303 -1.481", "O -0.139 1.010 -2.307", "O 3.056 1.520 -0.267", "H -2.098 2.393 2.054", "H -0.930 0.457 3.108", "H 0.016 1.525 1.051", "H -2.850 0.237 -0.902", "H -3.939 -0.517 1.096", "H -0.933 -3.030 1.396", "H -2.814 -3.577 -0.146", "H -0.713 -2.609 -1.060", "H 1.192 -2.083 -1.458", "H 1.442 -0.961 0.924", "H 0.840 -1.877 2.035", "H 0.660 2.589 -1.815", "H 1.943 2.798 -1.001", "H 0.353 0.444 -1.624", "H -1.079 0.923 -2.089", "H 3.174 1.611 0.690", "H 2.396 0.761 -0.377"], "saddle 1": ["Ge 2.892 0.224 -1.277", "Si 1.773 1.423 0.463", "Ge 0.176 3.063 -0.210", "O 0.047 -0.059 0.060", "O -0.385 -0.264 -1.315", "O -2.440 -2.181 -1.206", "O -2.232 -2.452 1.633", "O -2.118 0.343 1.502", "O 0.508 -2.458 1.048", "H 2.446 0.689 -2.683", "H 2.655 -1.301 -1.212", "H 4.426 0.444 -1.222", "H 1.514 0.719 1.747", "H 2.894 2.356 0.906", "H 0.846 4.282 -0.891", "H -0.878 2.531 -1.216", "H -0.620 3.612 0.998", "H -0.742 0.608 -1.565", "H -1.737 -1.499 -1.285", "H -2.469 -2.365 -0.243", "H -2.312 -1.471 1.688", "H -1.264 -2.586 1.506", "H -2.798 0.705 0.915", "H -1.299 0.241 0.921", "H 0.737 -3.050 0.316", "H 0.381 -1.553 0.623"], "intermediate 1": ["Ge 3.639 -2.273 -0.525", "Si 1.513 -0.853 -0.624", "Ge 1.087 -1.246 1.715", "O -0.063 0.167 -0.602", "O -0.323 0.771 -1.911", "O -2.391 -1.171 -0.078", "O -0.292 2.298 1.022", "O -2.795 3.126 0.314", "O -3.019 1.117 -1.581", "H 4.397 -2.350 -1.901", "H 4.797 -1.826 0.438", "H 3.506 -3.795 -0.161", "H 0.966 -1.743 -1.689", "H 2.315 0.319 -1.079", "H 1.022 -2.770 1.982", "H 2.283 -0.721 2.546", "H -0.191 -0.631 2.343", "H -1.305 0.929 -1.860", "H -1.500 -0.755 -0.200", "H -2.556 -1.123 0.876", "H -0.260 1.969 1.933", "H -0.172 1.487 0.457", "H -2.715 4.014 -0.066", "H -1.879 2.886 0.608", "H -3.047 0.310 -1.022", "H -3.016 1.864 -0.934"], "saddle 2": ["Ge -0.241 -2.124 -2.242", "Si 1.522 -1.036 -0.991", "Ge 0.987 1.274 -2.073", "O 1.330 0.179 0.244", "O 1.555 -0.269 1.754", "O -1.466 2.326 0.827", "O -0.703 -1.765 2.068", "O -2.397 -0.240 0.591", "O 0.648 2.151 2.570", "H -1.659 -1.646 -1.819", "H -0.280 -3.671 -2.090", "H -0.183 -1.843 -3.767", "H 2.761 -1.154 -1.837", "H 1.795 -2.152 -0.003", "H 1.030 1.120 -3.636", "H -0.414 1.935 -1.842", "H 1.978 2.457 -1.818", "H 0.751 -0.836 1.900", "H -1.055 2.473 -0.042", "H -0.706 2.290 1.462", "H -1.363 -1.220 1.566", "H -1.021 -1.769 2.983", "H -2.065 0.692 0.658", "H -2.187 -0.519 -0.315", "H 0.367 2.096 3.495", "H 1.015 1.252 2.354"], "the products' complex": ["Ge 1.681 0.594 2.983", "Si 1.243 1.821 0.965", "Ge 1.753 -2.052 -0.849", "O 0.124 1.093 0.057", "O 0.863 -0.717 -1.700", "O -3.226 -0.178 -0.891", "O -1.417 -0.755 1.156", "O -1.877 2.250 -1.190", "O -1.568 -1.481 -2.781", "H 2.036 -0.885 2.701", "H 2.865 1.185 3.791", "H 0.466 0.574 3.943", "H 2.555 1.964 0.257", "H 0.848 3.207 1.370", "H 2.191 -3.000 -1.974", "H 0.790 -2.745 0.135", "H 2.951 -1.436 -0.105", "H 0.590 -0.003 -1.044", "H -2.862 0.722 -1.064", "H -2.690 -0.481 -0.121", "H -0.960 -1.596 1.002", "H -0.802 -0.060 0.771", "H -1.593 2.408 -2.103", "H -1.071 1.859 -0.729", "H -0.686 -1.227 -2.417", "H -2.206 -1.062 -2.162"]}, "run_times": ["search by a learned potential (OrbMol-v2) plus a model of solvation (26 atoms): 1,016 s on 32 vCPUs (AMD EPYC).", "convergence of saddles, with the descents to their ends, by B3LYP-D4 in C-PCM water, in PySCF, 4 runs (26 atoms): 596 to 1,559 s each on 8 vCPUs (Intel Xeon).", "relaxation of the lowest candidates by B3LYP-D4 in C-PCM water, in PySCF, 3 runs (26 atoms): 415 to 599 s each on 8 vCPUs (AMD EPYC, Intel Xeon).", "vibrations by B3LYP-D4 in C-PCM water, in PySCF, 5 runs (26 atoms): 750 to 1,209 s each on 16 vCPUs (AMD EPYC, Intel Xeon).", "def2-TZVPD single points in PySCF, in four functionals in SMD water, and in ωB97M-V also in C-PCM and a vacuum, 12 runs (3 to 26 atoms): 18 to 1,110 s each on 4 vCPUs (AMD EPYC, Intel Xeon).", "search by a learned potential (OrbMol-v2) plus a model of solvation, 3 runs (11 to 15 atoms): 15 to 593 s each on 16 vCPUs (AMD EPYC, Intel Xeon).", "relaxation of the lowest candidates by B3LYP-D4 in C-PCM water, in PySCF, 5 runs (3 to 15 atoms): 17 to 150 s each on 4 vCPUs (AMD EPYC).", "vibrations by B3LYP-D4 in C-PCM water, in PySCF, 5 runs (3 to 15 atoms): 7 to 320 s each on 4 vCPUs (AMD EPYC).", "search by a learned potential (OrbMol-v2) plus a model of solvation, 2 runs (3 to 4 atoms): 10 to 60 s each on 4 vCPUs (AMD EPYC)."]}